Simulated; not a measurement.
{"formula": "Y8Te4SeS3", "space_group": "R-3m", "property": "relaxed structure and formation energy", "method": {"name": "r²SCAN+rVV10", "program": "dft"}, "notes": ["A learned potential took the relaxation's first steps, and DFT finished it. No distortion of lower symmetry was looked for, except any that an order of spins or orbitals brings, so the crystal may be unstable against one.", "The values with spin–orbit coupling rest on a further run, with no atom moved. All the others leave it out.", "The hull is built from a list of measured and predicted phases of these elements, in the same method. Most of those were relaxed by a learned potential and then loosely by DFT, which in a few left the potential's cell as it was.", "In our tests the cohesive energies of 22 transition metals missed by 0.4 eV per atom on average, and a compound carries its elements' errors in proportion.", "The states at the Fermi level are averaged over about 0.1 eV.", "A label such as Y1 counts that element's sites, in the structure's order.", "Our list of phases has no other structure of this formula, so none was compared."], "values": {"formation_energy_eV_per_atom": -1.909, "energy_above_hull_meV_per_atom": 40, "cohesive_energy_eV_per_atom": 5.45, "band_gap_eV": 0.0, "states_at_fermi_level_per_eV_per_atom": 0.31, "unenhanced_sommerfeld_coefficient_mJ_per_K2_per_mol_of_atoms": 0.72, "density_g_per_cm3": 5.76, "volume_Å3_per_atom": 25.17, "magnetic_order": "none", "formation_energy_with_spin_orbit_eV_per_atom": -1.904, "band_gap_with_spin_orbit_eV": 0.0, "states_at_fermi_level_with_spin_orbit_per_eV_per_atom": 0.31, "dimensions_of_bonding": 3, "is_polar": false, "nearest_neighbours_Å": {"Y–S": 2.73, "Y–Se": 2.82, "Y–Te": 3.07}, "neighbours": {"Y1": "3 S at 2.75 Å, 3 Te at 3.14 Å and 3 Y at 3.64 Å [YS₃Te₃ octahedron, angles 82 to 96°]", "Y2": "2 S at 2.73 Å, 1 Se at 2.82 Å, 3 Te (1 at 3.07 and 2 at 3.15 Å) and 3 Y (1 at 3.64 and 2 at 3.75 Å) [YS₂SeTe₃ octahedron, angles 81 to 97°]", "Te1": "6 Y at 3.07 Å", "Te2": "6 Y (2 at 3.14 and 4 at 3.15 Å)", "Se": "6 Y at 2.82 Å", "S": "6 Y (4 at 2.73 and 2 at 2.75 Å)"}, "lowest_mixture_of_other_formulas": [{"formula": "Y2TeS", "space_group": "P6_3/mmc", "share_of_atoms": 0.75, "formation_energy_eV_per_atom": -1.982, "structure_is_by_analogy": true}, {"formula": "Y2TeSe", "space_group": "P6_3/mmc", "share_of_atoms": 0.25, "formation_energy_eV_per_atom": -1.85, "structure_is_by_analogy": true}], "energy_above_that_mixture_meV_per_atom": 40}, "structure": {"cell": {"a": 8.201, "c": 20.742}, "sites": [["Y", "6c", 0, 0, 0.2342], ["Y", "18h", 0.1617, 0.8383, 0.0981], ["Te", "3a", 0, 0, 0], ["Te", "9e", 0.5, 0, 0], ["Se", "3b", 0, 0, 0.5], ["S", "9d", 0.5, 0, 0.5]], "relaxed_in": "r²SCAN+rVV10", "before_relaxation": {"source": "a calculated one from the Alexandria database", "space_group": "R-3m", "cell": {"a": 8.261, "c": 20.833}, "sites": [["Y", "6c", 0, 0, 0.2342], ["Y", "18h", 0.1616, 0.8384, 0.0982], ["Te", "3a", 0, 0, 0], ["Te", "9e", 0.5, 0, 0], ["Se", "3b", 0, 0, 0.5], ["S", "9d", 0.5, 0, 0.5]]}}, "notes_on_the_results": {"notes": ["Through its 3 Te and 3 S, Y1 shares edges with 12 Y, and corners with 6 Y (Y–S/Te–Y 180°). Through its 3 Te, 1 Se and 2 S, Y2 shares edges with 12 Y, and corners with 6 Y (Y–S/Se/Te–Y 180°).", "The formation energy is relative to hcp Y (ferromagnetic in r²SCAN+rVV10, unlike the real metal; the moments lower that metal by about 40 meV per Y atom), trigonal Te, trigonal Se and orthorhombic S₈.", "No lower state came from starting with parallel spins."], "on_the_method": {"known_error": "On compounds with a large volume per atom in our tests, it missed measured formation enthalpies by 0.06 eV per atom and volumes by 1.7% on average. Its competing phases and elements may have used any of our builds. Put on one zero, their energies agreed within 0.13 meV per atom in nine of ten, but about one magnetic run in fifty ended in another state."}}, "run_times": {"relaxation_and_ground_state": ["The learned potential PET-MAD, first guess at the structure, which DFT may not use (16 atoms): 17 s on 4 vCPUs (AMD EPYC).", "r²SCAN+rVV10 single point, 2 runs (16 atoms): 17 s (108 k-points, light settings) and 28 s (3×3×3 k-mesh, spin-polarised) on 4 vCPUs (Intel Xeon).", "r²SCAN+rVV10 single point, 3 runs (16 atoms): from 5 s (108 k-points, spin-polarised, light settings) to 16 s (8×8×8 k-mesh) on 16 vCPUs (AMD EPYC), summing to 28 s.", "r²SCAN+rVV10 relaxation (16 atoms, 100 k-points, 4 steps): 6 s on 16 vCPUs (AMD EPYC).", "r²SCAN+rVV10 single point with band energies (16 atoms, 5×5×5 k-mesh, bands at 65 k-points): 11 s on 16 vCPUs (AMD EPYC).", "r²SCAN+rVV10 single point with density of states (16 atoms, 4×4×4 k-mesh, 8×8×8 k-mesh for the density of states): 10 s on 16 vCPUs (AMD EPYC).", "r²SCAN+rVV10+SOC single point with density of states (16 atoms, 4×4×4 k-mesh, 8×8×8 k-mesh for the density of states): 44 s on 16 vCPUs (AMD EPYC).", "Together these used 31 vCPU-minutes."]}}